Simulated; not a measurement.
{"formula": "GaAl7N8", "space_group": "Cm", "property": "point defect", "of": {"defect": "Al on Ga's site"}, "method": {"name": "r²SCAN supercell at one k-point, searched from several starting structures in PBEsol, corrected for its size, and set against HSE06's band edges, with the energies of the states that are stable or nearly so from a larger supercell of 128 atoms", "program": "VASP 6.6.1, with our DFT code for the band edges and the permittivity, and pydefect 0.10.1 for the correction", "known_error": "This sort of defect wasn't checked systematically, but donors' levels deeper than 0.1 eV were 0.4 eV from measured ones on average, and anion vacancies' 0.6 eV; formation energies were 0.5 eV off for Schottky and Frenkel pairs, nearly all in halides, and a like calculation of neutral oxygen vacancies was 0.8 eV off; those tests had no larger supercell."}, "notes": ["Charges from +2 to −2 were calculated, in a supercell of 64 atoms whose images lie 9.6 Å apart. There, at one mean-value k-point, away from Γ, VASP relaxed 23 defect structures with PBEsol, and then, with r²SCAN, the best at each charge that the defect held. A relaxation stops, often at its first step in the second functional, once it is predicted to gain under 4 meV more in the first or 8 meV in the second, and that gain is counted. One that runs out of steps may have up to 50 meV left. The size correction (after Kumagai and Oba) uses a static permittivity of 7.9 to 9.2 by axis.", "N₂ is taken as no richer than at 1000 K and 1 bar, and all else is at 0 K.", "An electron that might trap itself beside it wasn't sought. Only the nearest neighbours are listed, so longer bonds may be left out. HSE06 often makes so wide a gap too narrow, by a few tenths of an eV or, in the widest, by over 2 eV, so levels may lie further from one edge or both than is given, and one just inside the true gap may be missed. The edges' error also passes into the formation energies of charged states, and of those with a shallow or localised carrier.", "The remaining notes are on the crystal's structure and ground state.", "The gap in r²SCAN is typically 20 to 30% too narrow, by our tests."], "caution": "Some of these results are doubtful; see the notes after them.", "values": {"host_band_gap_eV": 5.23, "stable_charges": [0], "transition_levels": [], "formation_energy_with_fermi_level_at_valence_band_top_eV": {"0": -0.1}, "formation_energy_with_fermi_level_in_mid_gap_eV": -0.1, "growth_for_these_energies": {"favours_the_defect": "most", "chemical_potentials_from_elements_at_0_K_eV": {"Al": -1.96, "Ga": 0.0}, "in_equilibrium_with": ["solid AlN from the Materials Project"]}}, "structure": {"cell": {"a": 10.018, "b": 6.231, "c": 7.364, "beta": 132.88}, "sites": [["Ga", "2a", 0, 0, 0], ["Al", "2a", 0.0854, 0, 0.6667], ["Al", "2a", 0.5012, 0, 0.0005], ["Al", "2a", 0.5827, 0, 0.666], ["Al", "4b", 0.2511, 0.2502, 0.5007], ["Al", "4b", 0.3348, 0.2494, 0.1681], ["N", "2a", 0.3109, 0, 0.0007], ["N", "2a", 0.3929, 0, 0.6667], ["N", "2a", 0.8053, 0, 1], ["N", "2a", 0.8928, 0, 0.6602], ["N", "4b", 0.0613, 0.2506, 0.5007], ["N", "4b", 0.1471, 0.2547, 0.1709]], "relaxed_in": "r²SCAN", "starting_structure": "an ordered model of a disordered alloy, made by putting other elements into a structure from the Materials Project or the Crystallography Open Database and relaxing it with the learned potential PET-OMat"}, "ground_state": {"method": "r²SCAN", "program": "our DFT code", "energy_above_hull_meV_per_atom": 3, "magnetic_order": "none"}, "notes_on_the_results": {"notes": ["Aligned by the mean electrostatic potential, HSE06's valence-band top lies 0.65 eV below r²SCAN's, and its conduction-band bottom 0.09 eV above r²SCAN's, whose gap is 4.49 eV with the supercell's settings. Unless it is said below, a deep level stays put while those edges move, so its depth changes by that edge's shift.", "With r²SCAN, VASP also relaxed the states that are stable or nearly so in a larger supercell, of 128 atoms whose images lie 11.8 Å apart, and corrected them likewise. That changed their energies by +0.01 eV at 0. The results include those changes, while the structures and any other state's energy are the first cell's. Counting from the valence-band top, the first cell alone gave no level in the gap.", "The defect is neutral at every Fermi level, with no level in the gap.", "At a charge of 0, it has 4 N at 1.89 Å, where Ga had 4 N at 1.94 Å.", "These energies put the crystal 3 meV per atom above its competing phases of other formulas, which is within the functional's error, so it is taken as level with them, which narrows the chemical potentials' range or fixes them.", "With the Fermi level at the valence-band top, the formation energy is 2.05 eV at a charge of +2 and 12.66 eV at −2. By these runs those charges are never stable, and in a larger cell the defect may not keep them."]}, "run_times": {"this_property": ["Our DFT code, r²SCAN single point (16 atoms, 63 k-points): 11 s on 4 vCPUs (Intel Xeon Platinum 8259CL).", "Our DFT code, HSE06 single point (16 atoms, 32 k-points): 27 s on 16 vCPUs (Intel Xeon).", "Our DFT code, r²SCAN single point with band energies (16 atoms, 108 k-points, bands at 4 k-points): 22 s on 4 vCPUs (Intel Xeon Platinum 8259CL).", "Our DFT code, r²SCAN DFPT Γ-point phonons, permittivity and Born charges with their ground state (16 atoms, 63 k-points, 63-point k-mesh for the density and further k-points of its own for the field's response): 81 s on 4 vCPUs (Intel Xeon 6975P-C).", "pydefect, finite-size charge corrections, 25 runs: 1 to 2 s each on 4 vCPUs (AMD EPYC), summing to 48 s.", "Its runs, timed or not, include those on the perfect crystal, and any on an element, but not those behind its hull of competing phases."]}}